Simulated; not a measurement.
{"stack_from_the_bottom_up": "Ir(111) | about 28 O atoms per nm² | Ir(111)", "subject": "The electrical resistance and the adhesion of a join that holds foreign atoms, such as an etch, a precursor or the air leaves, as at the floor of a via in a chip's wiring.", "series": ["Conductors on both sides of about 28 O atoms per nm² (what changes is the conductor)", "O between two crystals of Ir(111) (what changes is its amount)"], "method": {"structure": "Plane-wave PAW r²SCAN in our DFT code, at 0 K, with a smooth cutoff centred on 570 eV and no spin–orbit coupling. The slab has 111 atoms and 58 Å², with vacuum beyond it and a dipole correction. Its crystals share one plane lattice, at which each bulk was relaxed along the normal. Each lead's outer planes keep that bulk's spacing, and the upper ones move as one block. The rest was relaxed with 12 k-points in the plane and 0.2 eV of Gaussian smearing, without spin.", "search": "The learned potentials PET-MAD-XS and PET-MAD proposed forms, in 1,620 relaxations and short anneals. Those varied each crystal's translation and twin, the foreign atoms' places, and the number of each lead's atoms at its face (by whole formula units), which come from or go to its bulk. 3 of 4 independent searches ended within 0.01 J/m² of PET-MAD's lowest. r²SCAN relaxed 13 forms, and the lowest that kept both leads' crystals whole is given. The faces, their orientation and the repeat were chosen, and the foreign atoms were kept at the join and from forming a gas's molecules, so their loss wasn't tried.", "resistance": "Landauer transmission at zero bias between two semi-infinite perfect crystals, from plane-wave PAW DFT in our DFT code, in r²SCAN, PBEsol, LAK (the meta-GGA of Lebeda, Aschebrock and Kümmel) and PBEsol+SOC (with spin–orbit coupling), all on one structure. The junction's potential comes from a slab of 201 atoms, with about 15 Å or more of each crystal, k-points that span 38 Å or more, a Gaussian smearing of 0.1 eV and no search for lower electronic states. Each crystal's potential comes from a bulk run of its own. The plane waves fade out smoothly around 570 eV in r²SCAN, 510 eV in PBEsol, 570 eV in LAK and 510 eV in PBEsol+SOC. The conductance per area, G, is averaged over the electrons' energies at 300 K, with the atoms at rest, and is summed over 100 inequivalent k-points in r²SCAN, on a fixed mesh of 14×14. With G₁ and G₂ the perfect crystals' ballistic conductances, the specific resistance is 1/G − (1/G₁ + 1/G₂)/2, a formula that takes the arriving electrons' directions to be randomised. 1 fΩ m² is 10⁻¹⁵ Ω m².", "adhesion": "The work of separation is the least that was found for a cut at the join, with the foreign atoms free to take any place on either face, so a fast crack may need more. The leads' atoms only relax after each such move, though that can rebuild a face. None comes from or goes to the bulk on parting, so the faces keep any vacancies of the join. The potentials relaxed 1,232 partings, and r²SCAN their best 6. Those came from two independent searches, whose works differed by 0.22 J/m² (10.8%). They tried other places for the foreign atoms only in cuts that ran among them or within about a plane of the nearest, though then from any depth, and only relaxed the other cuts. Each half keeps the stack's plane lattice, and was shaken and relaxed by r²SCAN, with no other search for reconstructions. The energies are single points with 28 k-points and 0.15 eV of smearing, extrapolated to none, each with a search for lower electronic states, which tries other magnetic orders in r²SCAN only. PBEsol and RPBE use r²SCAN's structures, scaled evenly to their own mean volume of the two leads."}, "checks_and_errors": {"resistance": "This method missed its lab check. On sharp joins of 27 pairs of elemental metals, the main method differed from the resistances measured in cold, mostly sputtered multilayers by a factor of 1.8 on average, with 16 too high, and several off by over threefold. A magnet counted by a quarter of the sum of its two spins' resistances. Without the 4 pairs that mix most in those samples the mean factor was 1.6. Where two pairs' measurements differ by over 75%, it ordered them rightly 83% of the time. Through a layer of h-BN it was many orders of magnitude under the one measurement, whose transferred sheet may not have been in clean contact. We found no usable measurement for a conducting liner, a residue or a compound's join. As a second code, SIESTA with TBtrans repeated 88 of our smaller junctions in PBEsol, on the same structures and by the same formula. Of those, 53 had a liner or residue, and 81 were drawn at random. It gave no result on 2 more. It hadn't finished 2 more. Our DFT code's whole resistance differed from SIESTA's by a median 1.9%, and by at most 17%.", "adhesion": "Works of adhesion missed our lab check, on 12 similar pairs, nearly all with Cu. Clean cells at 0 K differed from the measurements, most of which were made hot, by 99% of their size on average (10 too high).", "our_tests_of_these_stacks": "In 12 stacks, longer leads with refined k-points moved the resistance by under 4%, but by 9% through graphene. In eight, denser k-points moved the work by under 1%. The structure is far less sure. Nearly tied forms have differed twofold in resistance. In ten such joins a repeat of 1.6 to 2 times the area, with nearly the same amount, changed the resistance by a median 11% and by up to 33%. It changed the work by a median 11% and by up to 43%, except that the weakest join's doubled. Those changes include any misses of the searches. In 12 drawn at random, a search of twice the effort from another seed ended over 0.01 J/m² lower twice and higher twice, by up to 0.09 J/m² (about 4% of a typical work). ", "limits": "A join with foreign atoms is in the lowest form that was found with the conductors' faces free to rearrange, and not as a process would leave it. Leads of one conductor are aligned or twinned, so their clean join has no ordinary grain boundary and little or no resistance, whereas two conductors' has its own. The repeat is too small for wide islands. Semilocal functionals can make an oxide or a halide conduct too well."}, "layers_in_r²SCAN": {"lower Ir": {"crystal": "fcc", "surface_cells": 9, "principal_strains_in_the_plane_percent": [0.0, 0.0], "strain_along_the_normal_percent": 0.0}, "O": {"atoms": {"O": 16}, "atoms_per_nm2": 27.8, "range_of_their_heights_A": 2.5}, "upper Ir": {"crystal": "fcc", "surface_cells": 9, "principal_strains_in_the_plane_percent": [0.0, 0.0], "strain_along_the_normal_percent": 0.0, "least_angle_between_its_closest_rows_and_those_of_the_crystal_below_deg": 0, "orientation": "the lower lead's, turned by 180° about the normal"}, "the_conductor's_atoms_at_the_join_beyond_two_perfect_faces": 5}, "resistance": {"by_method": {"r²SCAN": {"specific_resistance_fOhm_m2": 1.01, "conductance_per_fOhm_m2": 0.6487, "perfect_crystal's_ballistic_conductance_per_fOhm_m2": 1.9, "percent_of_channels_reflected": 65.8, "change_in_the_resistance_on_every_other_k_point_percent": -0.9}, "PBEsol": {"specific_resistance_fOhm_m2": 0.942, "conductance_per_fOhm_m2": 0.6803, "perfect_crystal's_ballistic_conductance_per_fOhm_m2": 1.9, "percent_of_channels_reflected": 64.1, "change_in_the_resistance_on_every_other_k_point_percent": -0.9}, "LAK": {"specific_resistance_fOhm_m2": 1.09, "conductance_per_fOhm_m2": 0.6158, "perfect_crystal's_ballistic_conductance_per_fOhm_m2": 1.86, "percent_of_channels_reflected": 66.9, "change_in_the_resistance_on_every_other_k_point_percent": -1.1}, "PBEsol+SOC": {"specific_resistance_fOhm_m2": 1.06, "conductance_per_fOhm_m2": 0.6208, "perfect_crystal's_ballistic_conductance_per_fOhm_m2": 1.81, "percent_of_channels_reflected": 65.7, "change_in_the_resistance_on_every_other_k_point_percent": 1.0}}, "range_across_methods_as_percent_of_their_mean": 14.1, "what_it_adds_to_a_via_of_10_by_10_nm_in_r²SCAN_ohm": 10.1}, "adhesion": {"the weakest cut": {"work_of_separation_J_m2": {"r²SCAN": 1.99, "PBEsol": 1.81, "RPBE": 0.78}, "O_atoms_on_each_half": {"lower": 6, "upper": 10}, "outer_layers_of_each_relaxed_half_ending_at_its_face": {"lower": "9 Ir / 4 O / 1 Ir + 1 O / 1 O", "upper": "9 Ir / 6 O / 3 Ir / 1 Ir + 1 O / 3 O"}, "work_functions_of_the_parted_faces_in_r²SCAN_eV": {"lower half": 6.27, "upper half": 6.37}}}, "other_low_forms": [{"upper_lead's_orientation": "turned by 180° about the normal from the given form's", "r²SCAN_energy_over_the_given_form_J_m2": 0.002, "r²SCAN_specific_resistance_fOhm_m2": 1.03}, {"r²SCAN_energy_over_the_given_form_J_m2": 0.029, "the_conductor's_atoms_at_the_join_beyond_two_perfect_faces": 4, "r²SCAN_specific_resistance_fOhm_m2": 0.913}], "with_copper_for_comparison": {"Cu(111) | about 28 O atoms per nm² | Cu(111)": {"specific_resistance_fOhm_m2": {"r²SCAN": 71.8, "PBEsol": 53.6, "LAK": 84.1}, "work_of_separation_J_m2": {"r²SCAN": 1.22, "PBEsol": 1.03, "RPBE": 0.43}, "notes": ["On parting, 21 Cu of the leads moved by over 1 Å (up to 3.6), and the work includes whatever that rebuilding gains."]}}, "bonds_and_charges_in_r²SCAN": {"O": {"its_atoms": {"O": {"atoms": 16, "mean_bader_charge_e": -0.86}}, "their_neighbours": {"O-O": {"shortest_A": 2.49}, "O-Ir": {"shortest_A": 1.86, "within_2.48_A": {"for_each_atom": 2.8, "mean_A": 1.97}}}, "the_leads'_atoms_within_its_range_of_heights": {"Ir": {"atoms": 5, "mean_bader_charge_e": 1.75}}, "the_leads'_atoms_that_it_touches_beyond_that_range": {"Ir": {"atoms": 16, "mean_bader_charge_e": 0.31}}}, "the leads' deeper relaxed planes": {"lower Ir": {"Ir": {"atoms": 18, "mean_bader_charge_e": 0.0}}, "upper Ir": {"Ir": {"atoms": 18, "mean_bader_charge_e": 0.0}}}, "net_bader_charge_e_per_nm2": {"O": -24.0}}, "notes": ["From the bottom up, the repeat's layers of atoms around the O are 9 Ir / 9 Ir / 8 O / 5 Ir / 8 O / 9 Ir / 9 Ir, with 2.2, 2.0, 1.1, 1.1, 2.0 and 2.2 Å between their mean heights. One plane there is crossed by no bond of under 3.13 Å between the leads' atoms.", "r²SCAN found moments of up to 0.3 μB in the lower half, counting the slab's far faces. The other methods' single points lost them, so those moments may be an artefact of r²SCAN."], "structure": {"about": "The relaxed slab. Its first 18 atoms and its next 18 are perfect crystal, which the lower and the upper lead continue.", "cell_A": [[8.1564, 0.0, 0.0], [-4.0782, 7.0637, 0.0], [0.0, 0.0, 38.0]], "atoms_A": [["Ir", 2.719, 3.139, 8.72], ["Ir", 1.359, 5.494, 8.72], ["Ir", 4.078, 0.785, 8.72], ["Ir", 5.438, 3.139, 8.72], ["Ir", 4.078, 5.494, 8.72], ["Ir", 6.797, 0.785, 8.72], ["Ir", 0.0, 3.139, 8.72], ["Ir", -1.359, 5.494, 8.72], ["Ir", 1.359, 0.785, 8.72], ["Ir", 1.359, 3.924, 6.5], ["Ir", 0.0, 6.279, 6.5], ["Ir", 2.719, 1.57, 6.5], ["Ir", 4.078, 3.924, 6.5], ["Ir", 2.719, 6.279, 6.5], ["Ir", 5.438, 1.57, 6.5], ["Ir", -1.359, 3.924, 6.5], ["Ir", -2.719, 6.279, 6.5], ["Ir", 0.0, 1.57, 6.5], ["Ir", 1.183, 2.252, 28.122], ["Ir", -1.536, 6.961, 28.122], ["Ir", -0.177, 4.607, 28.122], ["Ir", 6.62, 2.252, 28.122], ["Ir", 3.902, 6.961, 28.122], ["Ir", 5.261, 4.607, 28.122], ["Ir", 3.902, 2.252, 28.122], ["Ir", 1.183, 6.961, 28.122], ["Ir", 2.542, 4.607, 28.122], ["Ir", -0.177, 3.037, 30.342], ["Ir", 1.183, 0.682, 30.342], ["Ir", -1.536, 5.391, 30.342], ["Ir", 5.261, 3.037, 30.342], ["Ir", 6.62, 0.682, 30.342], ["Ir", 3.902, 5.391, 30.342], ["Ir", 2.542, 3.037, 30.342], ["Ir", 3.902, 0.682, 30.342], ["Ir", 1.183, 5.391, 30.342], ["Ir", 6.793, 0.783, 15.311], ["Ir", 5.434, 3.136, 15.311], ["Ir", 4.078, 5.494, 15.345], ["Ir", 1.406, 0.776, 15.4], ["Ir", -0.009, 3.134, 15.323], ["Ir", -1.344, 5.539, 15.4], ["Ir", 4.071, 0.781, 15.32], ["Ir", 2.722, 3.123, 15.299], ["Ir", 1.347, 5.505, 15.299], ["Ir", 5.445, 1.574, 13.16], ["Ir", 4.074, 3.921, 13.151], ["Ir", 2.714, 6.276, 13.151], ["Ir", 0.009, 1.561, 13.165], ["Ir", -1.363, 3.937, 13.165], ["Ir", -2.72, 6.278, 13.185], ["Ir", 2.711, 1.571, 13.143], ["Ir", 1.353, 3.921, 13.145], ["Ir", -0.003, 6.271, 13.143], ["Ir", 4.071, 2.355, 10.916], ["Ir", 2.722, 4.711, 10.914], ["Ir", 5.435, -0.006, 10.916], ["Ir", -1.364, 2.352, 10.934], ["Ir", -2.72, 4.709, 10.923], ["Ir", -0.001, -0.001, 10.923], ["Ir", 1.362, 2.342, 10.919], ["Ir", -0.01, 4.717, 10.919], ["Ir", 2.712, -0.004, 10.898], ["Ir", 1.144, 6.961, 21.434], ["Ir", 2.572, 4.624, 21.521], ["Ir", 3.882, 2.219, 21.434], ["Ir", -1.528, 6.966, 21.521], ["Ir", -0.191, 4.619, 21.544], ["Ir", 1.186, 2.233, 21.544], ["Ir", 3.894, 6.969, 21.534], ["Ir", 5.264, 4.597, 21.534], ["Ir", 6.629, 2.257, 21.501], ["Ir", 3.907, 0.685, 23.692], ["Ir", 1.18, 5.397, 23.684], ["Ir", 2.546, 3.032, 23.684], ["Ir", 1.177, 0.682, 23.703], ["Ir", -1.539, 5.387, 23.703], ["Ir", -0.176, 3.037, 23.688], ["Ir", 6.601, 0.677, 23.671], ["Ir", 3.901, 5.391, 23.698], ["Ir", 5.247, 3.022, 23.671], ["Ir", 2.545, 1.464, 25.923], ["Ir", -0.178, 6.18, 25.923], ["Ir", 1.181, 3.821, 25.918], ["Ir", -0.174, 1.461, 25.922], ["Ir", -2.9, 6.174, 25.942], ["Ir", -1.54, 3.827, 25.922], ["Ir", 5.256, 1.465, 25.917], ["Ir", 2.541, 6.178, 25.927], ["Ir", 3.903, 3.82, 25.927], ["O", 3.961, 5.426, 17.353], ["Ir", 3.889, 3.721, 18.391], ["O", 6.722, 2.311, 19.486], ["O", 0.019, 3.15, 17.3], ["O", -0.081, 4.661, 19.673], ["Ir", 3.304, 0.338, 18.421], ["O", 5.421, 3.199, 17.278], ["O", 3.742, 2.05, 19.398], ["O", -1.206, 5.689, 17.443], ["O", 1.264, 5.449, 17.173], ["O", 0.928, 6.925, 19.398], ["O", 2.531, 4.6, 19.54], ["O", 5.285, 4.559, 19.559], ["O", 2.632, 3.079, 17.173], ["Ir", -1.339, 4.022, 18.456], ["O", 3.872, 7.006, 19.559], ["Ir", 2.448, 6.216, 18.391], ["O", 1.606, 0.82, 17.443], ["Ir", 0.095, 1.538, 18.456], ["O", 1.278, 2.308, 19.673], ["O", 6.84, 0.74, 17.278]]}, "run_times": ["r²SCAN relaxation of a bulk crystal, in our DFT code (1 atoms): 6 s on 8 vCPUs (AMD EPYC).", "r²SCAN relaxation of the bulk crystals on their common plane lattice, in our DFT code (1 atoms): 10 s on 8 vCPUs (AMD EPYC).", "search for the stack's forms with the learned potentials PET-MAD-XS and PET-MAD, 4 runs (111 atoms): 1,253 to 2,858 s each on 16 vCPUs (AMD EPYC, Intel Xeon).", "r²SCAN relaxation of the stack, in our DFT code, 13 runs (109 to 112 atoms): 21 to 34 s each on one H200.", "r²SCAN single point of a strained bulk crystal, in our DFT code (1 atoms): 11 s on 8 vCPUs (AMD EPYC).", "r²SCAN single point, in our DFT code, 4 runs (59 to 111 atoms): 43 to 79 s each on one H200.", "search for the weakest cut with the learned potentials PET-MAD-XS and PET-MAD, 2 runs (111 atoms): 389 to 430 s each on 16 vCPUs (AMD EPYC).", "r²SCAN relaxation of one of the parted halves, in our DFT code, 12 runs (49 to 62 atoms): 128 to 365 s each on 16 vCPUs (AMD EPYC).", "r²SCAN single point, in our DFT code (52 atoms): 81 s on one H100.", "PBEsol relaxation of a bulk crystal, in our DFT code (1 atoms): 5 s on 8 vCPUs (AMD EPYC).", "PBEsol single point, in our DFT code, 3 runs (52 to 111 atoms): 16 to 40 s each on one H200.", "RPBE relaxation of a bulk crystal, in our DFT code (1 atoms): 5 s on 8 vCPUs (AMD EPYC).", "RPBE single point, in our DFT code, 3 runs (52 to 111 atoms): 23 to 44 s each on one H200.", "r²SCAN transmission in our DFT code, 3 runs (200 to 201 atoms): 105 to 118 s each on one H200.", "PBEsol transmission in our DFT code (201 atoms): 100 s on one H200.", "LAK transmission in our DFT code (201 atoms): 124 s on one H200.", "PBEsol+SOC transmission in our DFT code (201 atoms): 447 s on one H200."]}